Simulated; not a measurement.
{"formula": "Cd2ZnSe3", "space_group": "Imm2", "property": "point defect", "of": {"defect": "interstitial Cd"}, "method": {"name": "HSE06 supercell at one k-point, with the atoms held where r²SCAN+rVV10 left them after a search in PBEsol, and corrected for its size", "program": "VASP 6.6.1, with our DFT code for the band gap and the permittivities, and pydefect 0.10.1 for the correction", "known_error": "This sort of defect wasn't checked systematically, but donors' levels deeper than 0.1 eV were 0.3 eV from measured ones on average, and anion vacancies' 0.5 eV."}, "notes": ["Charges from +2 to 0 were calculated, in a supercell of 48 atoms whose images lie 10.3 Å apart. There, at one mean-value k-point, away from Γ, VASP relaxed seven defect structures with PBEsol, and then, with r²SCAN+rVV10, the best at each charge that the defect held. A relaxation stops, often at its first step in the second functional, once it is predicted to gain under 4 meV more in the first or 8 meV in the second, and that gain is counted. One that runs out of steps may have up to 50 meV left. The size correction (after Kumagai and Oba) uses a static permittivity of 9.7 to 9.9 by axis.", "Only its likeliest places were calculated, so a lower one may have been missed. Only the nearest neighbours are listed, so longer bonds may be left out.", "A shallow level's depth isn't the hybrid's own, since the model takes its mass and permittivity from the study in r²SCAN.", "The remaining notes are on the crystal's structure and ground state.", "The gap in r²SCAN+rVV10 is typically 20 to 30% too narrow, by our tests."], "caution": "Some of these results are doubtful; see the notes after them.", "structure": {"cell": {"a": 4.179, "b": 12.61, "c": 5.976}, "sites": [["Cd", "4d", 0, 0.3367, 0], ["Zn", "2a", 0, 0, 0.0014], ["Se", "2b", 0, 0.5, 0.7237], ["Se", "4d", 0, 0.1586, 0.7676]], "relaxed_in": "r²SCAN+rVV10", "starting_structure": "a calculated one from the Alexandria database"}, "values": {"host_band_gap_eV": 1.71, "stable_charges": [2, 1, 0], "further_charges_may_be_stable": true, "transition_levels": [{"charges": "+2/+1", "above_valence_band_eV": 1.64, "below_conduction_band_eV": 0.07, "kind": "shallow donor"}, {"charges": "+1/0", "above_valence_band_eV": 1.69, "below_conduction_band_eV": 0.02, "kind": "shallow donor"}]}, "ground_state": {"method": "r²SCAN+rVV10", "program": "our DFT code", "energy_above_hull_meV_per_atom": 8, "magnetic_order": "none"}, "notes_on_the_results": {"notes": ["VASP then ran HSE06 on three of the defect's structures and on the perfect cell, with the atoms held. Those are the states that were stable in r²SCAN or might become so, and the hybrid hasn't tested any other charge. The valence-band top is the perfect cell's highest level, moved by r²SCAN's step from its k-point to the true top, and the gap of 1.7 eV is HSE06's by our DFT code.", "As the Fermi level rises through the gap, the defect's charge goes from +2 to +1, then 0. (+2/+1) is shallow: no deeper state of its electron was found, and a hydrogen-like model with a calculated band mass of 0.12 free-electron masses binds it by roughly 0.066 eV. (+1/0) is shallow: no deeper state of its electron was found, and a hydrogen-like model with a calculated band mass of 0.12 free-electron masses binds it by roughly 0.017 eV. No negative state was found to be stable in the gap.", "Counting from the valence-band top, the study from r²SCAN+rVV10's energies, in the same gap, has (+2/+1) shallow, about 0.066 eV from the conduction-band bottom by a hydrogen-like model; (+1/0) shallow, about 0.017 eV from the conduction-band bottom by a hydrogen-like model.", "At a charge of +2, it has 4 Se at 2.64 Å, 4 Cd at 3.12 to 3.19 Å and 2 Zn at 3.15 Å.", "No run was made at a negative charge, since the search stops where PBEsol shows no level of the defect's own for more electrons, so such a state isn't ruled out."]}, "run_times": {"this_property": ["Our DFT code, r²SCAN single point, 2 runs (6 atoms): 7 s (64 k-points) and 7 s (243 k-points) on 4 vCPUs.", "Our DFT code, r²SCAN single point with band energies (6 atoms, 64 k-points, bands at 78 k-points): 6 s on 16 vCPUs (AMD EPYC).", "Our DFT code, r²SCAN single point with band energies, 2 runs (6 atoms, bands at 4 k-points): 8 s (64 k-points) and 11 s (135 k-points) on 4 vCPUs.", "Our DFT code, HSE06 single point (6 atoms, 135 k-points): 52 s on 16 vCPUs (AMD EPYC).", "Our DFT code, r²SCAN DFPT Γ-point phonons, permittivity and Born charges with their ground state (6 atoms, 144 k-points, 576-point k-mesh for the density and further k-points of its own for the field's response): 87 s on 16 vCPUs (AMD EPYC).", "pydefect, finite-size charge corrections, 17 runs: 2 to 5 s each on 4 vCPUs, summing to 54 s.", "Its runs, timed or not, include those on the perfect crystal, and the semilocal search for the defect's structures."]}}